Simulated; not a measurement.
{"property": "binding of a point defect to a dislocation", "host": "InP", "host_structure": "zinc-blende", "dislocation": "perfect 60° dislocation", "burgers_vector": "1/2⟨110⟩, 4.18 Å long", "line": "⟨110⟩", "glide_plane": "{111}", "core": "P core", "form": "glide set, with a 5/7 ring and a single period (rings as seen along the line)", "defect": "Ge in place of P", "series": ["Substitutes for P, and its vacancy, at the perfect 60° dislocation (P core) in InP, by defect", "Ge in place of P at the dislocations of InP, by dislocation"], "definition": "The defect's energy in the perfect crystal less that at its best place found at the core, each over the same cell without it, so that a positive value means attraction. The defect is defined by the atoms added and removed, and may take any shape. The main value has the Fermi level 63% of the way up each method's own gap, which is about as near to the middle as the clean cores stay neutral in HSE06, and on each side the charge that HSE06 makes stable there, among those found. The cores' own bands keep their filling.", "cell": "A periodic cell of 576 atoms, 16.7 Å long along the line, has two straight dislocations of opposite sign. Each lies 20 Å from the nearest other, and the cell was strained to cancel its mean stress, except along the line. They were begun undissociated, and the cell is too small for widely split partials. The two cores are chemically unlike, and can carry opposite charges, which shifts each one's electrostatic potential. One dislocation takes the defect.", "method": "Plane-wave PAW DFT in our DFT code, at 0 K, with no vibrations or spin–orbit coupling. Every run has a cutoff of 330 eV (the middle of its fade, and below the program's default for many elements) and Gaussian smearing of 0.01 eV. r²SCAN relaxed the structures, at its own lattice. The values in HSE06 and a dielectric-dependent r²SCAN hybrid (10.3% exact exchange, which is 1/ε∞ in r²SCAN) are single points on those. Each supercell's energy follows our DFT code's search for lower electronic states, magnetic ones included. The reference is a perfect supercell of 576 atoms with the same length along the line. Forces are under 0.02 eV/Å, at the k-point (¼, ¼, ¼). Charged cells have Kumagai and Oba's correction, with r²SCAN's static permittivity (a mean of 12.7), and the two cells are aligned by the potential at the atoms farthest from the cores. A charge counts only where our own test finds its carriers bound to the defect, and not spread through the cell or along a core. A carrier that only a hybrid's own relaxation would trap is missed.", "search": "At the core the learned potential PET-MAD made 57 relaxations, from unlike sites and from random leaps. At each charge of the main search another learned potential relaxed 37 starts. DFT relaxed 30 structures: the lowest of those and some sites picked for their strain or bonding, and at other charges its own lowest and some with a bond opened. The perfect crystal was searched likewise, with 7 in DFT.", "known_errors": "This kind of calculation missed its small check against measurements. In Si, r²SCAN binds neutral O 44% and neutral B 90% more strongly than measured, and neutral Au 53% more weakly, though measurements average over sites. A weaker check of sites, mostly against images of nitride alloys, passed with 9 of 10: in eight cases in GaN, AlN and diamond (four from one experiment) r²SCAN puts the solute on the observed side of the core, as its size alone would, and in GaN it picks the dislocation that gathers more Al, but not the one that gathers more Mg. Binding energies in other hosts, and the charge levels, are unchecked. In 15 repeats, a cell with 1.8 times the atoms changed r²SCAN's binding by 0.025 eV (3%) on average, and by up to 0.08 eV (20%) for a charged dopant in GaAs. In 5, a longer line changed it by 0.016 eV (1%) on average. In 29 random cases, two searches from different seeds, one twice as wide and neither with exchanges of atoms, gave main values within 0.05 eV in 25. For a vacancy and an interstitial in SiC they differed by 0.6 and 0.7 eV (19 and 66%). In 6 cases the energy at some charge differed by over 0.1 eV, so the other charges and the levels are less sure. On 67 bindings in 14 semiconductors, r²SCAN in VASP differed by 0.024 eV (2%) on average, and at most by 0.18 eV (43%), for Cu in InP. That leaves out five in which VASP ended in another spin state, and those in which it gave no value. In 58 tests of r²SCAN, PBEsol and RPBE on small cells, these settings gave forces within 0.5% of those at 600 eV with the default cores.", "doubts": ["A charged defect's binding here includes the electrostatic potential of a charged line, which depends on the distance to the other core, and in a real crystal on its screening."], "charge": {"at_the_core": 1, "in_the_perfect_crystal": -1}, "binding_energy_eV": {"r²SCAN": 1.05, "HSE06": 1.24, "dielectric-dependent r²SCAN hybrid": 1.01}, "agreement": "All find attraction. They span 0.23 eV, or 21% of their mean size.", "by_charge": {"+3": {"r²SCAN at the core": "2 P + 2 In at 2.35–2.62 Å, 0.0 μB, but not stable while the clean core is neutral, so the core itself may hold these carriers", "r²SCAN in the perfect crystal": "leaves holes in a band"}, "+2": {"r²SCAN at the core": "2 P + 1 In at 2.28–2.74 Å, 1.0 μB, but not stable while the clean core is neutral, so the core itself may hold these carriers", "r²SCAN in the perfect crystal": "leaves holes in a band"}, "+1": {"r²SCAN at the core": "2 P + 2 In at 2.29–2.74 Å, 0.0 μB", "r²SCAN in the perfect crystal": "4 In at 2.57–2.63 Å, 0.0 μB", "binding_eV": {"r²SCAN": 2.26}}, "0": {"r²SCAN at the core": "2 P + 2 In at 2.31–2.67 Å, 1.0 μB, and metastable, as freeing carriers to a band gains 0.21 eV", "r²SCAN in the perfect crystal": "4 In at 2.57–2.62 Å, 1.0 μB"}, "−1": {"r²SCAN at the core": "4 In at 2.59–2.65 Å, 0.0 μB", "r²SCAN in the perfect crystal": "4 In at 2.56 Å, 0.0 μB", "binding_eV": {"r²SCAN": 0.32, "HSE06": 0.34}}}, "charge_levels": {"about": "Transitions between the charges that count, in eV above the perfect crystal's valence edge, so with no shallow, hydrogen-like ones. HSE06 has only the charges that r²SCAN makes stable, or nearly so, in or near its gap, at the core or in the crystal. The core's are given only within the window in which the clean core stays neutral, as judged by the clean array's bands and by opening or forming a bond to trap two carriers, with like trials of one.", "r²SCAN": {"crystal's_gap": 1.03, "in_the_perfect_crystal": {"0/−1": 0.12}, "window": [0.53, 0.89], "at_the_core": "none found", "binding_eV_with_the_Fermi_level_at_the_window's_ends": [1.29, 0.57]}, "HSE06": {"crystal's_gap": 1.36, "in_the_perfect_crystal": {"0/−1": 0.22}, "window": [0.81, 1.2], "at_the_core": "none found", "binding_eV_with_the_Fermi_level_at_the_window's_ends": [1.34, 0.56]}}, "by_place": {"about": "r²SCAN's binding at each unlike place that it relaxed, with the charge −1 there and in the perfect crystal. It leaves out 5 where the defect didn't hold that charge or the other dislocation changed, which may be lower.", "columns": ["x from the core's middle (Å)", "y", "the clean site's volume (% over the crystal's)", "nearest atoms", "binding (eV)"], "rows": [[-1.2, 3.6, 6.7, "4 In at 2.59–2.65 Å", 0.32], [11.0, 10.5, -0.1, "4 In at 2.56 Å", 0.04, "between the dislocations"], [1.2, -0.2, 1.0, "2 P + 2 In at 2.33–2.64 Å", -0.24]]}, "structures_in_r²SCAN": {"about": "Of the main states. Atoms are given in Å from the guest, with z along the line, and at the core y normal to {111}. The crystal's nearest neighbours are 2.56 Å apart. A Löwdin charge depends on its basis, and suits only a comparison of the two places.", "clean_core": {"period_ang": 4.18, "in_8.35_ang_of_line": {"rings_of_3_4_5_or_7_atoms": {"5": 2, "7": 6}, "atoms_without_their_four_usual_neighbours": {"P bonded to 2 In and 1 P": 2, "P bonded to 3 In and 1 P": 2}}, "shortest_and_longest_bonds_ang": {"In–P": [2.49, 2.72], "P–P": [2.21, 2.21]}, "least_and_greatest_bond_angle_deg": [83, 136]}, "at_the_core": {"ang_from_the_core's_middle": 1.0, "side": "level with its middle", "clean_site's_Voronoi_volume_percent_over_the_crystal's": 1.0, "clean_site's_neighbours": {"In": 2, "P": 1}, "electron's_potential_energy_at_the_clean_site_over_the_far_atoms'_eV": 0.26, "nearest_atoms": "2 P + 2 In at 2.29–2.74 Å", "ang_off_its_site": 1.58, "host_atoms_that_moved_over_0.3_bonds": 0, "Lowdin_charge_e": -0.04, "moment_added_to_the_cell_muB": 0.0, "charge_correction_eV": 0.06, "atoms": ["Ge 0.00 0.00 0.00", "P -2.26 0.14 0.33", "P 0.06 -0.07 -2.50", "In 2.16 1.31 0.74", "In 0.55 -2.28 1.41", "In 0.65 -2.57 -2.51", "In -2.81 -2.36 0.04", "P 3.52 0.32 -1.20", "In -3.18 1.29 -1.70", "P 1.88 -3.34 -0.47", "In -2.86 1.27 2.52", "P -1.92 0.06 -3.53", "In 2.19 1.14 -3.34", "P -1.68 -3.25 2.07", "P 1.69 3.83 0.62", "P -1.68 -3.35 -2.03", "P 3.40 0.34 2.87"]}, "in_the_perfect_crystal": {"nearest_atoms": "4 In at 2.56 Å", "ang_off_its_site": 0.0, "host_atoms_that_moved_over_0.3_bonds": 0, "Lowdin_charge_e": -0.38, "moment_added_to_the_cell_muB": 0.0, "charge_correction_eV": 0.05, "atoms": ["Ge 0.00 0.00 0.00", "In -1.21 0.85 2.09", "In -1.21 0.85 -2.09", "In 0.00 -2.56 0.00", "In 2.41 0.85 0.00", "P -0.01 0.00 4.20", "P -0.01 0.00 -4.20", "P 2.44 3.43 0.00", "P -1.22 3.43 2.11", "P -1.22 3.43 -2.11", "P -2.42 -3.44 0.00", "P 3.65 0.01 2.09", "P 1.21 -3.44 2.09", "P 1.21 -3.44 -2.09", "P 3.65 0.01 -2.09", "P -3.64 0.01 2.11", "P -3.64 0.01 -2.11"]}}, "run_times": ["r²SCAN relaxation of the host alone in the dipole's cell, with a search for lower electronic states, in our DFT code (576 atoms): 53 s on one H200.", "a search of a defect's sites and shapes, with the learned potential PET-MAD, 2 runs (576 atoms): 135 to 345 s each on 16 vCPUs (AMD EPYC 9755, Intel Xeon).", "r²SCAN relaxation of the defect in the dipole's cell, with a search for lower electronic states, in our DFT code, 30 runs (576 atoms): 50 to 183 s each on one H100.", "relaxations with a learned potential, and not DFT, 10 runs (576 atoms): 4 to 16 s each on one shared H100.", "r²SCAN relaxation of the host after the guest has left, in the dipole's cell, with a search for lower electronic states, in our DFT code, 8 runs (576 atoms): 51 to 77 s each on one H100.", "HSE06 single point of the defect in the dipole's cell, with a search for lower electronic states, in our DFT code, 3 runs (576 atoms): 118 to 126 s each on one H100.", "HSE06 single point of the host alone in the dipole's cell, with a search for lower electronic states, in our DFT code (576 atoms): 116 s on one H100.", "r²SCAN relaxation of carriers that the clean core traps, in the dipole's cell, with a search for lower electronic states, in our DFT code (576 atoms): 379 s on one H200.", "HSE06 single point of carriers that the clean core traps, in the dipole's cell, with a search for lower electronic states, in our DFT code (576 atoms): 240 s on one H200.", "r²SCAN relaxation of carriers that the clean core traps, in the dipole's cell, with a search for lower electronic states, in our DFT code, 7 runs (576 atoms): 55 to 415 s each on one H100.", "HSE06 single point of carriers that the clean core traps, in the dipole's cell, with a search for lower electronic states, in our DFT code, 2 runs (576 atoms): 127 to 142 s each on one H100.", "dielectric-dependent r²SCAN hybrid single point of the defect in the dipole's cell, with a search for lower electronic states, in our DFT code (576 atoms): 157 s on one H100.", "dielectric-dependent r²SCAN hybrid single point of the host alone in the dipole's cell, with a search for lower electronic states, in our DFT code (576 atoms): 153 s on one H100.", "r²SCAN relaxation of the host alone in the perfect supercell, with a search for lower electronic states, in our DFT code (576 atoms): 46 s on one H100.", "r²SCAN relaxation of the defect in the perfect supercell, with a search for lower electronic states, in our DFT code, 5 runs (576 atoms): 52 to 182 s each on one H200.", "r²SCAN relaxation of the defect in the perfect supercell, with a search for lower electronic states, in our DFT code, 2 runs (576 atoms): 97 to 125 s each on one H100.", "HSE06 single point of the defect in the perfect supercell, with a search for lower electronic states, in our DFT code, 3 runs (576 atoms): 107 to 338 s each on one H200.", "HSE06 single point of the host alone in the perfect supercell, with a search for lower electronic states, in our DFT code (576 atoms): 111 s on one H200.", "dielectric-dependent r²SCAN hybrid single point of the defect in the perfect supercell, with a search for lower electronic states, in our DFT code (576 atoms): 157 s on one H100.", "dielectric-dependent r²SCAN hybrid single point of the host alone in the perfect supercell, with a search for lower electronic states, in our DFT code (576 atoms): 148 s on one H200."]}